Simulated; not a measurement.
{"formula": "CaCrP2O7", "space_group": "P-1", "property": "Raman spectrum", "method": {"name": "harmonic modes at Γ, from force constants by displacements in r²SCAN+U, and Raman tensors by perturbation theory in PBEsol, with Placzek's formula for a powder's areas at 532 nm and 300 K, off resonance", "program": "The DFT code, with our own scripts for the modes, their symmetries and their areas", "known_error": "In our tests on 11 magnets with a gap, ten of them with a U, half of 62 measured Raman lines were met within 1.2%, and nine in ten within 3.8%."}, "notes": ["Strongest means of largest area. Widths aren't calculated, and a narrow line may stand taller.", "At third order the DFT code takes a magnet only in a GGA without a U, whose gap is usually far too narrow, and the response may then be several times too large. So the lines' areas, the permittivity and any longitudinal frequency are unsettled, and nothing that rests on them counts as a value.", "Only a few kinds of bond are examined in naming a mode's motion, so it may also stretch others.", "Scattering by magnons is left out.", "The remaining notes are on the crystal's structure and ground state.", "In our tests on oxides, the gap in r²SCAN with a U missed measured ones by 0.5 eV on average, and was about as often too wide as too narrow.", "r²SCAN+U can choose the wrong magnetic order, or give one to a crystal that really has none."], "caution": "Some of these results are doubtful; see the notes after them.", "structure": {"cell": {"a": 6.239, "b": 6.467, "c": 7.058, "alpha": 82.7, "beta": 88.43, "gamma": 68.1}, "sites": [["Ca", "2i", 0.2152, 0.2637, 0.3829], ["Cr", "2i", 0.2309, 0.8855, 0.836], ["P", "2i", 0.2638, 0.7747, 0.3739], ["P", "2i", 0.3319, 0.3493, 0.8822], ["O", "2i", 0.103, 0.988, 0.2534], ["O", "2i", 0.1458, 0.6207, 0.4585], ["O", "2i", 0.1639, 0.5911, 0.8713], ["O", "2i", 0.2477, 0.1986, 0.7831], ["O", "2i", 0.3865, 0.8498, 0.5186], ["O", "2i", 0.4257, 0.2486, 0.0852], ["O", "2i", 0.4479, 0.6307, 0.2345]], "relaxed_in": "r²SCAN+U (U = 1 eV on Cr)", "starting_structure": "a measured one from the Crystallography Open Database"}, "values": {"lines_allowed_by_symmetry": 33, "strongest_line_cm-1": null, "strongest_line_percent_of_area": null, "strongest_line_efficiency_1e-9_per_cm_per_sr": null, "total_efficiency_1e-9_per_cm_per_sr": null, "lines": [{"frequency_cm-1": 71, "symmetry": "Ag", "area_percent_of_strongest": null, "kinetic_energy_and_motion": "O 64%, Cr 20%"}, {"frequency_cm-1": 104, "symmetry": "Ag", "area_percent_of_strongest": null, "kinetic_energy_and_motion": "O 53%, Cr 30%"}, {"frequency_cm-1": 114, "symmetry": "Ag", "area_percent_of_strongest": null, "kinetic_energy_and_motion": "Ca 41%, O 26%, Cr 20%"}, {"frequency_cm-1": 132, "symmetry": "Ag", "area_percent_of_strongest": null, "kinetic_energy_and_motion": "O 52%, Ca 24%, P 22%"}, {"frequency_cm-1": 136, "symmetry": "Ag", "area_percent_of_strongest": null, "kinetic_energy_and_motion": "O 39%, Ca 31%, Cr 17%"}, {"frequency_cm-1": 150, "symmetry": "Ag", "area_percent_of_strongest": null, "kinetic_energy_and_motion": "O 51%, Ca 23%, P 22%"}, {"frequency_cm-1": 180, "symmetry": "Ag", "area_percent_of_strongest": null, "kinetic_energy_and_motion": "Cr 59%, O 21%"}, {"frequency_cm-1": 185, "symmetry": "Ag", "area_percent_of_strongest": null, "kinetic_energy_and_motion": "O 73%, P 19%"}, {"frequency_cm-1": 196, "symmetry": "Ag", "area_percent_of_strongest": null, "kinetic_energy_and_motion": "O 58%, Ca 18%"}, {"frequency_cm-1": 220, "symmetry": "Ag", "area_percent_of_strongest": null, "kinetic_energy_and_motion": "Ca 47%, O 41%"}, {"frequency_cm-1": 240, "symmetry": "Ag", "area_percent_of_strongest": null, "kinetic_energy_and_motion": "O 81%"}, {"frequency_cm-1": 246, "symmetry": "Ag", "area_percent_of_strongest": null, "kinetic_energy_and_motion": "O 48%, Ca 34%"}, {"frequency_cm-1": 284, "symmetry": "Ag", "area_percent_of_strongest": null, "kinetic_energy_and_motion": "O 48%, Cr 30%, Ca 18%"}, {"frequency_cm-1": 308, "symmetry": "Ag", "area_percent_of_strongest": null, "kinetic_energy_and_motion": "O 63%, Cr 19%"}, {"frequency_cm-1": 328, "symmetry": "Ag", "area_percent_of_strongest": null, "kinetic_energy_and_motion": "O 57%, Cr 18%"}, {"frequency_cm-1": 361, "symmetry": "Ag", "area_percent_of_strongest": null, "kinetic_energy_and_motion": "O 84%; bends P₂O₇ groups"}, {"frequency_cm-1": 366, "symmetry": "Ag", "area_percent_of_strongest": null, "kinetic_energy_and_motion": "O 79%; bends P₂O₇ groups"}, {"frequency_cm-1": 392, "symmetry": "Ag", "area_percent_of_strongest": null, "kinetic_energy_and_motion": "O 82%; bends P₂O₇ groups"}, {"frequency_cm-1": 440, "symmetry": "Ag", "area_percent_of_strongest": null, "kinetic_energy_and_motion": "O 87%; bends P₂O₇ groups"}, {"frequency_cm-1": 464, "symmetry": "Ag", "area_percent_of_strongest": null, "kinetic_energy_and_motion": "O 91%; bends P₂O₇ groups"}, {"frequency_cm-1": 532, "symmetry": "Ag", "area_percent_of_strongest": null, "kinetic_energy_and_motion": "O 77%, P 20%; bends P₂O₇ groups"}, {"frequency_cm-1": 547, "symmetry": "Ag", "area_percent_of_strongest": null, "kinetic_energy_and_motion": "O 75%, P 22%; bends P₂O₇ groups"}, {"frequency_cm-1": 565, "symmetry": "Ag", "area_percent_of_strongest": null, "kinetic_energy_and_motion": "O 64%, P 35%; bends P₂O₇ groups"}, {"frequency_cm-1": 580, "symmetry": "Ag", "area_percent_of_strongest": null, "kinetic_energy_and_motion": "O 75%, P 23%; bends P₂O₇ groups"}, {"frequency_cm-1": 612, "symmetry": "Ag", "area_percent_of_strongest": null, "kinetic_energy_and_motion": "O 70%, P 26%; bends P₂O₇ groups"}, {"frequency_cm-1": 737, "symmetry": "Ag", "area_percent_of_strongest": null, "kinetic_energy_and_motion": "P 50%, O 50%; stretches P–O symmetrically"}, {"frequency_cm-1": 942, "symmetry": "Ag", "area_percent_of_strongest": null, "kinetic_energy_and_motion": "O 82%, P 18%; stretches P–O"}, {"frequency_cm-1": 1026, "symmetry": "Ag", "area_percent_of_strongest": null, "kinetic_energy_and_motion": "O 95%; stretches P–O antisymmetrically"}, {"frequency_cm-1": 1046, "symmetry": "Ag", "area_percent_of_strongest": null, "kinetic_energy_and_motion": "O 76%, P 24%; stretches P–O"}, {"frequency_cm-1": 1083, "symmetry": "Ag", "area_percent_of_strongest": null, "kinetic_energy_and_motion": "O 60%, P 40%; stretches P–O antisymmetrically"}, {"frequency_cm-1": 1090, "symmetry": "Ag", "area_percent_of_strongest": null, "kinetic_energy_and_motion": "O 62%, P 38%; stretches P–O antisymmetrically"}, {"frequency_cm-1": 1127, "symmetry": "Ag", "area_percent_of_strongest": null, "kinetic_energy_and_motion": "O 56%, P 43%; stretches P–O antisymmetrically"}, {"frequency_cm-1": 1173, "symmetry": "Ag", "area_percent_of_strongest": null, "kinetic_energy_and_motion": "O 57%, P 42%; stretches P–O antisymmetrically"}], "optical_modes_by_where_symmetry_allows_them": {"Raman": "33Ag", "infrared": "30Au"}, "mean_electronic_permittivity_in_PBEsol": null}, "ground_state": {"method": "r²SCAN+U", "program": "dft", "energy_above_hull_meV_per_atom": 15, "magnetic_order": "antiferromagnetic"}, "notes_on_the_results": {"notes": ["Those differ slightly, which adds to the error of any difference between the runs, and can by itself fail a check.", "By the unsettled areas, the line of largest area, at 1046 cm⁻¹ and of symmetry Ag, has an efficiency of 64.5 × 10⁻⁹ per cm and steradian, and 11% of the area of all the lines. Together, they have 590 × 10⁻⁹ per cm and steradian.", "The line at 71 cm⁻¹ is 68% as strong as the strongest, so the calculation's error could make them change places.", "In the vibration at 1046 cm⁻¹, with the largest move of an atom taken as 0.1 Å, the first-order changes of length include −0.05 to +0.15 Å for P–O (1.50 to 1.62 Å long, and changing most at 1.53), −0.07 to −0.01 Å for Cr–O (2.02 to 2.42 Å long, and changing most at 2.02) and −0.06 to 0.00 Å for Ca–O (2.31 to 2.55 Å long, and changing most at 2.44).", "For the three strongest lines by the unsettled areas, the sites with at least 15% of the kinetic energy are: O6 (27%) and O1 (20%) in the Ag line at 1046 cm⁻¹; O7 (25%), O1 (20%) and Cr (20%) in the Ag line at 71 cm⁻¹; O5 (26%), P1 (26%) and O3 (16%) in the Ag line at 1083 cm⁻¹. An element's sites are numbered in the structure's order.", "With a least direct gap of only 1.31 eV in PBEsol, the Raman strengths are rough, and in our test a gap of 1.2 eV gave ZnO the wrong strongest line. They grow fast as a gap narrows, so any error in the gap shows in them, and a laser of 2.33 eV that is near the real gap, or above it, gives other strengths, by resonance.", "A separate calculation of its harmonic spectrum, by frozen waves, found no imaginary mode at its own wavevectors."]}, "run_times": {"this_property": ["r²SCAN+U finite-difference Γ-point phonons with their ground state (44 atoms, 32 k-points, spin-polarised): 4.0 h on 16 vCPUs (Intel Xeon).", "PBEsol single point (44 atoms, 24 k-points, spin-polarised): 24 s on 16 vCPUs (Intel Xeon).", "PBEsol DFPT Raman tensors and χ⁽²⁾ with their ground state (44 atoms, 32 k-points, 32-point k-mesh for the field's response in a reduced basis, spin-polarised): 72 min on 32 vCPUs (Intel Xeon).", "PBEsol single point, 2 runs (44 atoms, spin-polarised): 23 s (24 k-points) and 58 s (96 k-points) on 16 vCPUs (AMD EPYC).", "PBEsol single point with band energies, 2 runs (44 atoms, 96 k-points, spin-polarised): 1.8 min (bands at 83 k-points) and 1.8 min (bands at 45 k-points) on 16 vCPUs (AMD EPYC).", "Together these used 104 vCPU-hours."]}}